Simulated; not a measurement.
{"material": "amorphous Al₀.₅Ca₀.₅O₀.₇₆N₀.₃₃ on GaN", "family": "amorphous insulators on GaN and silicon carbide", "design": {"channel": "GaN", "host": "Ca", "guest": "Al", "share": 0.5, "nitrogen": 0.3}, "what": "one periodic stack of amorphous Al₀.₅Ca₀.₅O₀.₇₆N₀.₃₃ and GaN(0001), with two interfaces", "formula": "Al31Ca31Ga120H18N143O52", "method": "Quenched from the melt with the learned potential PET-MAD, and partly relaxed in r²SCAN with the channel's inner planes held. The barriers use this stack's line-up, HSE06 edges for the channel, and dielectric-dependent PBE0 edges for the vibrating glass. The channel is two mirrored halves, whose backs are capped with hydrogen and face each other across a gap.", "check_against_measurements": {"summary": "Barriers for holes were compared with 18 photoemission values from three groups, mostly of simple oxides on GaN. A change of insulator within one group's values was 0.63 eV off, against 1.03 eV for predicting no change, but among the metal oxides alone it was hardly better than predicting no change. Barriers for electrons failed the same check (1.6 eV off, no better than no change), and oxynitrides, the interface's own dipole and the other properties are unchecked.", "properties": {"barrier for holes": {"bar": "missed, with an error in a change of 0.63 eV, where 0.5 was allowed and predicting no change gives 1.03", "least_change_taken_as_resolved": "0.65 eV"}}, "failed": {"barrier for electrons": "an error in a change of 1.63 eV, against a bar of 0.50 and 1.60 for predicting no change"}}, "known_limit": "Against 12 measured cases on GaN and SiC, ten of this method's conduction edges were within about 0.8 eV, as often high as low. MgO's was about 3 eV too low, and that of an oxide of Al and Ti 1.5 eV too high. So a change in the barrier for electrons between insulators was no better than predicting none.", "caveats": ["By our own rule, a cell is partly crystallised if its cations' strongest Bragg peak is over half a perfect crystal's. Glassy ones have 0.15 to 0.4 of it, and some lie between.", "The hybrid's gaps of these glasses can miss those of real films by about 2 eV either way. Silica's is 9.9 eV against a measured 8.9 (Afanas'ev and Stesmans, 2000), and MgO's barriers on GaN are 2.3 eV for holes and 0.1 for electrons, against a measured 1.2 and 2.8 (Supardan and colleagues, 2019)."], "against_photoemission": "This very pair wasn't compared. In the check's Al₂O₃ on GaN, the insulator's conduction edge over the channel's valence edge is 0.13 eV above the median of 3 series of measurements (whose values span 0.8 eV), and the barrier for holes is within 0.1 eV of the median of 2 series of measurements (whose values span 0.8 eV). In the check's Al₀.₆₄Ti₀.₃₆O₁.₆₈ on GaN, the insulator's conduction edge over the channel's valence edge is 1.55 eV above one group's measured value, and the barrier for holes is 0.66 eV above one group's measured value. Nitrogen moves the valence edge, and this design may miss by another amount.", "quench_ps": 13.8, "partly_crystallised": false, "strongest_bragg_peak_of_the_cations": 0.247, "barriers_ev": {"electrons": 0.702, "holes": 0.502}, "r2scan_gap_at_one_k_point_ev": 1.393, "largest_force_left_ev_angstrom": 0.062, "structure_from_learned_potential": {"lattice_angstrom": [[9.567, 5.524, 0.0], [-9.567, 5.524, 0.0], [0.0, 0.0, 49.189]], "sites_fractional": [["Ga", 0.0043, 0.5052, 0.5729], ["Ga", 0.1668, 0.8343, 0.5695], ["Ga", 0.0008, 0.0008, 0.5688], ["Ga", 0.1689, 0.3357, 0.5718], ["Ga", 0.3325, 0.6636, 0.5733], ["Ga", 0.3395, 0.1737, 0.5712], ["Ga", 0.5044, 0.5054, 0.5695], ["Ga", 0.6684, 0.8358, 0.568], ["Ga", 0.5027, 0.0033, 0.5683], ["Ga", 0.6712, 0.34, 0.567], ["Ga", 0.8382, 0.6725, 0.5739], ["Ga", 0.8338, 0.17, 0.5697], ["N", 0.1697, 0.6679, 0.558], ["N", 0.3344, 0.003, 0.5578], ["N", 0.1695, 0.1696, 0.5579], ["N", 0.3328, 0.4991, 0.5575], ["N", 0.4986, 0.8328, 0.5572], ["N", 0.5027, 0.3372, 0.5563], ["N", 0.6758, 0.6736, 0.5568], ["N", 0.8344, 0.0041, 0.5567], ["N", 0.669, 0.1704, 0.5563], ["N", 0.8403, 0.5087, 0.5574], ["N", 0.0004, 0.8345, 0.5574], ["N", 0.0026, 0.3371, 0.5583], ["Ga", 0.1673, 0.666, 0.5183], ["Ga", 0.333, 0.0005, 0.5177], ["Ga", 0.1676, 0.1679, 0.518], ["Ga", 0.3329, 0.4999, 0.518], ["Ga", 0.4987, 0.832, 0.5176], ["Ga", 0.4997, 0.3337, 0.5171], ["Ga", 0.6688, 0.6673, 0.5176], ["Ga", 0.8334, 0.0006, 0.5171], ["Ga", 0.6673, 0.1671, 0.5168], ["Ga", 0.8358, 0.5029, 0.5179], ["Ga", 0.999, 0.8323, 0.5177], ["Ga", 0.0011, 0.3347, 0.5182], ["N", 0.0, 0.5, 0.5046], ["N", 0.1667, 0.8333, 0.5046], ["N", 0.0, 0.0, 0.5046], ["N", 0.1667, 0.3333, 0.5046], ["N", 0.3333, 0.6667, 0.5046], ["N", 0.3333, 0.1667, 0.5046], ["N", 0.5, 0.5, 0.5046], ["N", 0.6667, 0.8333, 0.5046], ["N", 0.5, 0.0, 0.5046], ["N", 0.6667, 0.3333, 0.5046], ["N", 0.8333, 0.6667, 0.5046], ["N", 0.8333, 0.1667, 0.5046], ["Ga", 0.0, 0.5, 0.4648], ["Ga", 0.1667, 0.8333, 0.4648], ["Ga", 0.0, 0.0, 0.4648], ["Ga", 0.1667, 0.3333, 0.4648], ["Ga", 0.3333, 0.6667, 0.4648], ["Ga", 0.3333, 0.1667, 0.4648], ["Ga", 0.5, 0.5, 0.4648], ["Ga", 0.6667, 0.8333, 0.4648], ["Ga", 0.5, 0.0, 0.4648], ["Ga", 0.6667, 0.3333, 0.4648], ["Ga", 0.8333, 0.6667, 0.4648], ["Ga", 0.8333, 0.1667, 0.4648], ["N", 0.1667, 0.6667, 0.4518], ["N", 0.3333, 1.0, 0.4518], ["N", 0.1667, 0.1667, 0.4518], ["N", 0.3333, 0.5, 0.4518], ["N", 0.5, 0.8333, 0.4518], ["N", 0.5, 0.3333, 0.4518], ["N", 0.6667, 0.6667, 0.4518], ["N", 0.8333, 1.0, 0.4518], ["N", 0.6667, 0.1667, 0.4518], ["N", 0.8333, 0.5, 0.4518], ["N", 0.0, 0.8333, 0.4518], ["N", 1.0, 0.3333, 0.4518], ["Ga", 0.1667, 0.6667, 0.412], ["Ga", 0.3333, 1.0, 0.412], ["Ga", 0.1667, 0.1667, 0.412], ["Ga", 0.3333, 0.5, 0.412], ["Ga", 0.5, 0.8333, 0.412], ["Ga", 0.5, 0.3333, 0.412], ["Ga", 0.6667, 0.6667, 0.412], ["Ga", 0.8333, 1.0, 0.412], ["Ga", 0.6667, 0.1667, 0.412], ["Ga", 0.8333, 0.5, 0.412], ["Ga", 0.0, 0.8333, 0.412], ["Ga", 1.0, 0.3333, 0.412], ["N", 0.0, 0.5, 0.399], ["N", 0.1667, 0.8333, 0.399], ["N", 0.0, 0.0, 0.399], ["N", 0.1667, 0.3333, 0.399], ["N", 0.3333, 0.6667, 0.399], ["N", 0.3333, 0.1667, 0.399], ["N", 0.5, 0.5, 0.399], ["N", 0.6667, 0.8333, 0.399], ["N", 0.5, 0.0, 0.399], ["N", 0.6667, 0.3333, 0.399], ["N", 0.8333, 0.6667, 0.399], ["N", 0.8333, 0.1667, 0.399], ["Ga", 0.0, 0.5, 0.3592], ["Ga", 0.1667, 0.8333, 0.3592], ["Ga", 0.0, 0.0, 0.3592], ["Ga", 0.1667, 0.3333, 0.3592], ["Ga", 0.3333, 0.6667, 0.3592], ["Ga", 0.3333, 0.1667, 0.3592], ["Ga", 0.5, 0.5, 0.3592], ["Ga", 0.6667, 0.8333, 0.3592], ["Ga", 0.5, 0.0, 0.3592], ["Ga", 0.6667, 0.3333, 0.3592], ["Ga", 0.8333, 0.6667, 0.3592], ["Ga", 0.8333, 0.1667, 0.3592], ["N", 0.1667, 0.6667, 0.3462], ["N", 0.3333, 1.0, 0.3462], ["N", 0.1667, 0.1667, 0.3462], ["N", 0.3333, 0.5, 0.3462], ["N", 0.5, 0.8333, 0.3462], ["N", 0.5, 0.3333, 0.3462], ["N", 0.6667, 0.6667, 0.3462], ["N", 0.8333, 1.0, 0.3462], ["N", 0.6667, 0.1667, 0.3462], ["N", 0.8333, 0.5, 0.3462], ["N", 0.0, 0.8333, 0.3462], ["N", 1.0, 0.3333, 0.3462], ["H", 0.3333, 1.0, 0.3255], ["H", 0.1667, 0.1667, 0.3255], ["H", 0.3333, 0.5, 0.3255], ["H", 0.5, 0.8333, 0.3255], ["H", 0.6667, 0.6667, 0.3255], ["H", 0.6667, 0.1667, 0.3255], ["H", 0.8333, 0.5, 0.3255], ["H", 0.0, 0.8333, 0.3255], ["H", 1.0, 0.3333, 0.3255], ["Ga", 0.9996, 0.5039, 0.9997], ["Ga", 0.1679, 0.8362, 0.9998], ["Ga", 0.0048, 0.0023, 0.9982], ["Ga", 0.1653, 0.3312, 0.0068], ["Ga", 0.3454, 0.683, 0.9959], ["Ga", 0.335, 0.168, 0.9959], ["Ga", 0.5028, 0.5031, 0.0073], ["Ga", 0.6747, 0.843, 0.9974], ["Ga", 0.5064, 0.0061, 0.0053], ["Ga", 0.6723, 0.3328, 0.9966], ["Ga", 0.8373, 0.6702, 0.0002], ["Ga", 0.8345, 0.1647, 0.997], ["N", 0.1709, 0.6676, 0.0122], ["N", 0.3348, 0.0061, 0.0141], ["N", 0.1743, 0.1698, 0.0134], ["N", 0.3339, 0.505, 0.0112], ["N", 0.5076, 0.836, 0.0138], ["N", 0.5036, 0.3346, 0.0114], ["N", 0.6678, 0.6722, 0.0129], ["N", 0.84, 0.0043, 0.013], ["N", 0.676, 0.1745, 0.0139], ["N", 0.832, 0.4991, 0.013], ["N", 0.0018, 0.836, 0.0136], ["N", 0.001, 0.3361, 0.0129], ["Ga", 0.1673, 0.6672, 0.0518], ["Ga", 0.3323, 0.0004, 0.0529], ["Ga", 0.1674, 0.164, 0.0531], ["Ga", 0.3329, 0.5025, 0.0537], ["Ga", 0.5014, 0.8327, 0.0528], ["Ga", 0.5005, 0.3299, 0.0525], ["Ga", 0.6698, 0.6707, 0.0532], ["Ga", 0.8344, 0.001, 0.0519], ["Ga", 0.6696, 0.169, 0.0529], ["Ga", 0.8326, 0.4993, 0.0523], ["Ga", 0.0008, 0.8341, 0.0526], ["Ga", 0.9971, 0.3331, 0.053], ["N", 0.0, 0.5, 0.0658], ["N", 0.1667, 0.8333, 0.0658], ["N", 0.0, 0.0, 0.0658], ["N", 0.1667, 0.3333, 0.0658], ["N", 0.3333, 0.6667, 0.0658], ["N", 0.3333, 0.1667, 0.0658], ["N", 0.5, 0.5, 0.0658], ["N", 0.6667, 0.8333, 0.0658], ["N", 0.5, 0.0, 0.0658], ["N", 0.6667, 0.3333, 0.0658], ["N", 0.8333, 0.6667, 0.0658], ["N", 0.8333, 0.1667, 0.0658], ["Ga", 0.0, 0.5, 0.1056], ["Ga", 0.1667, 0.8333, 0.1056], ["Ga", 0.0, 0.0, 0.1056], ["Ga", 0.1667, 0.3333, 0.1056], ["Ga", 0.3333, 0.6667, 0.1056], ["Ga", 0.3333, 0.1667, 0.1056], ["Ga", 0.5, 0.5, 0.1056], ["Ga", 0.6667, 0.8333, 0.1056], ["Ga", 0.5, 0.0, 0.1056], ["Ga", 0.6667, 0.3333, 0.1056], ["Ga", 0.8333, 0.6667, 0.1056], ["Ga", 0.8333, 0.1667, 0.1056], ["N", 0.1667, 0.6667, 0.1186], ["N", 0.3333, 1.0, 0.1186], ["N", 0.1667, 0.1667, 0.1186], ["N", 0.3333, 0.5, 0.1186], ["N", 0.5, 0.8333, 0.1186], ["N", 0.5, 0.3333, 0.1186], ["N", 0.6667, 0.6667, 0.1186], ["N", 0.8333, 1.0, 0.1186], ["N", 0.6667, 0.1667, 0.1186], ["N", 0.8333, 0.5, 0.1186], ["N", 0.0, 0.8333, 0.1186], ["N", 1.0, 0.3333, 0.1186], ["Ga", 0.1667, 0.6667, 0.1584], ["Ga", 0.3333, 1.0, 0.1584], ["Ga", 0.1667, 0.1667, 0.1584], ["Ga", 0.3333, 0.5, 0.1584], ["Ga", 0.5, 0.8333, 0.1584], ["Ga", 0.5, 0.3333, 0.1584], ["Ga", 0.6667, 0.6667, 0.1584], ["Ga", 0.8333, 1.0, 0.1584], ["Ga", 0.6667, 0.1667, 0.1584], ["Ga", 0.8333, 0.5, 0.1584], ["Ga", 0.0, 0.8333, 0.1584], ["Ga", 1.0, 0.3333, 0.1584], ["N", 0.0, 0.5, 0.1714], ["N", 0.1667, 0.8333, 0.1714], ["N", 0.0, 0.0, 0.1714], ["N", 0.1667, 0.3333, 0.1714], ["N", 0.3333, 0.6667, 0.1714], ["N", 0.3333, 0.1667, 0.1714], ["N", 0.5, 0.5, 0.1714], ["N", 0.6667, 0.8333, 0.1714], ["N", 0.5, 0.0, 0.1714], ["N", 0.6667, 0.3333, 0.1714], ["N", 0.8333, 0.6667, 0.1714], ["N", 0.8333, 0.1667, 0.1714], ["Ga", 0.0, 0.5, 0.2112], ["Ga", 0.1667, 0.8333, 0.2112], ["Ga", 0.0, 0.0, 0.2112], ["Ga", 0.1667, 0.3333, 0.2112], ["Ga", 0.3333, 0.6667, 0.2112], ["Ga", 0.3333, 0.1667, 0.2112], ["Ga", 0.5, 0.5, 0.2112], ["Ga", 0.6667, 0.8333, 0.2112], ["Ga", 0.5, 0.0, 0.2112], ["Ga", 0.6667, 0.3333, 0.2112], ["Ga", 0.8333, 0.6667, 0.2112], ["Ga", 0.8333, 0.1667, 0.2112], ["N", 0.1667, 0.6667, 0.2242], ["N", 0.3333, 1.0, 0.2242], ["N", 0.1667, 0.1667, 0.2242], ["N", 0.3333, 0.5, 0.2242], ["N", 0.5, 0.8333, 0.2242], ["N", 0.5, 0.3333, 0.2242], ["N", 0.6667, 0.6667, 0.2242], ["N", 0.8333, 1.0, 0.2242], ["N", 0.6667, 0.1667, 0.2242], ["N", 0.8333, 0.5, 0.2242], ["N", 0.0, 0.8333, 0.2242], ["N", 1.0, 0.3333, 0.2242], ["H", 0.3333, 1.0, 0.245], ["H", 0.1667, 0.1667, 0.245], ["H", 0.3333, 0.5, 0.245], ["H", 0.5, 0.8333, 0.245], ["H", 0.6667, 0.6667, 0.245], ["H", 0.6667, 0.1667, 0.245], ["H", 0.8333, 0.5, 0.245], ["H", 0.0, 0.8333, 0.245], ["H", 1.0, 0.3333, 0.245], ["Ca", 0.278, 0.2749, 0.9179], ["Al", 0.5218, 0.8003, 0.6771], ["N", 0.2308, 0.9566, 0.7103], ["Ca", 0.7141, 0.4198, 0.6828], ["O", 0.5938, 0.8054, 0.7092], ["O", 0.5248, 0.0144, 0.6063], ["Al", 0.5434, 0.3433, 0.7324], ["Al", 0.8486, 0.6192, 0.7456], ["O", 0.4106, 0.3784, 0.7423], ["O", 0.8385, 0.9972, 0.9125], ["O", 0.237, 0.1609, 0.8782], ["O", 0.5829, 0.5889, 0.8608], ["N", 0.3414, 0.6522, 0.6115], ["Ca", 0.9101, 0.5461, 0.7997], ["Al", 0.4951, 0.1465, 0.949], ["Ca", 0.1803, 0.5269, 0.9427], ["Al", 0.6627, 0.0008, 0.6203], ["Ca", 0.294, 0.8585, 0.8904], ["N", 0.6556, 0.9756, 0.8227], ["O", 0.1181, 0.6385, 0.9048], ["O", 0.766, 0.6354, 0.777], ["Al", 0.3483, 0.8682, 0.9533], ["Al", 0.1391, 0.9276, 0.7722], ["O", 0.6947, 0.5147, 0.7252], ["N", 0.6632, 0.31, 0.9569], ["O", 0.9633, 0.0942, 0.6528], ["N", 0.0024, 0.0736, 0.71], ["O", 0.875, 0.3605, 0.9117], ["O", 0.8216, 0.6563, 0.9641], ["Ca", 0.9499, 0.6356, 0.8715], ["O", 0.1449, 0.3109, 0.6113], ["N", 0.8448, 0.1681, 0.9587], ["Ca", 0.182, 0.0251, 0.6323], ["N", 0.1729, 0.4029, 0.9025], ["Al", 0.099, 0.184, 0.6787], ["O", 0.9565, 0.9502, 0.8609], ["Al", 0.8328, 0.34, 0.6202], ["O", 0.0661, 0.298, 0.7505], ["O", 0.8198, 0.1887, 0.7191], ["N", 0.3408, 0.1653, 0.9564], ["Al", 0.5088, 0.6709, 0.6199], ["O", 0.9279, 0.5221, 0.7525], ["Al", 0.0117, 0.6722, 0.6244], ["O", 0.1498, 0.824, 0.6073], ["Ca", 0.3402, 0.8427, 0.6286], ["O", 0.5429, 0.686, 0.6551], ["O", 0.6274, 0.9593, 0.6556], ["Ca", 0.6215, 0.5545, 0.8182], ["Al", 0.2404, 0.8513, 0.68], ["O", 0.261, 0.361, 0.7877], ["Ca", 0.3756, 0.2418, 0.783], ["N", 0.3514, 0.0037, 0.6592], ["O", 0.6905, 0.3567, 0.6051], ["N", 0.3686, 0.7158, 0.9578], ["Al", 0.5853, 0.9718, 0.8581], ["O", 0.0223, 0.9068, 0.8008], ["Ca", 0.987, 0.6937, 0.9361], ["Al", 0.0039, 0.3973, 0.829], ["Al", 0.168, 0.9972, 0.9476], ["Al", 0.805, 0.1516, 0.8314], ["O", 0.8118, 0.9353, 0.7765], ["O", 0.512, 0.3042, 0.8183], ["Al", 0.6726, 0.5047, 0.6199], ["N", 0.742, 0.1393, 0.8673], ["N", 0.1327, 0.8563, 0.8554], ["Ca", 0.7513, 0.8171, 0.8836], ["Al", 0.8734, 0.8193, 0.7774], ["N", 0.9804, 0.8189, 0.7478], ["Al", 0.1186, 0.9827, 0.8787], ["Al", 0.0007, 0.2376, 0.718], ["Ca", 0.6149, 0.9456, 0.9291], ["Ca", 0.4428, 0.2022, 0.8588], ["N", 0.9936, 0.5024, 0.6122], ["Al", 0.9871, 0.1554, 0.6191], ["O", 0.3541, 0.1864, 0.6082], ["Ca", 0.9815, 0.1683, 0.8805], ["Ca", 0.7631, 0.9736, 0.732], ["Al", 0.7854, 0.3115, 0.8788], ["Ca", 0.8148, 0.1576, 0.6736], ["Ca", 0.4415, 0.016, 0.7406], ["Ca", 0.1586, 0.4943, 0.6392], ["Al", 0.6402, 0.8976, 0.7897], ["O", 0.5915, 0.4172, 0.65], ["N", 0.1805, 0.8487, 0.9618], ["O", 0.1246, 0.567, 0.8142], ["N", 0.8445, 0.6677, 0.6152], ["Ca", 0.0363, 0.1634, 0.7895], ["N", 0.9566, 0.4354, 0.8619], ["Ca", 0.643, 0.5065, 0.9434], ["O", 0.9772, 0.4822, 0.9619], ["N", 0.03, 0.025, 0.9606], ["Ca", 0.3053, 0.5819, 0.7904], ["O", 0.9971, 0.2266, 0.8324], ["Al", 0.9879, 0.8499, 0.8358], ["O", 0.3377, 0.754, 0.6826], ["Ca", 0.1766, 0.5614, 0.7108], ["Ca", 0.5257, 0.1872, 0.635], ["O", 0.1716, 0.0882, 0.7584], ["O", 0.5291, 0.8302, 0.8825], ["O", 0.4358, 0.9903, 0.8519], ["Ca", 0.5847, 0.1513, 0.8022], ["O", 0.3068, 0.5542, 0.7444], ["O", 0.1246, 0.9317, 0.9125], ["O", 0.6597, 0.8459, 0.6076], ["O", 0.539, 0.7118, 0.7867], ["Ca", 0.3701, 0.3644, 0.6359], ["O", 0.7856, 0.6318, 0.9016], ["Ca", 0.4002, 0.5762, 0.8854], ["Al", 0.253, 0.3777, 0.7518], ["O", 0.4903, 0.4544, 0.9084], ["Al", 0.6307, 0.5042, 0.8853], ["O", 0.6569, 0.3638, 0.8768], ["N", 0.5358, 0.5334, 0.6064], ["O", 0.2964, 0.9449, 0.783], ["O", 0.5084, 0.2355, 0.7037], ["O", 0.5641, 0.2453, 0.7588], ["N", 0.258, 0.1974, 0.6683], ["Al", 0.0916, 0.988, 0.7252], ["Al", 0.0517, 0.4623, 0.8937], ["Al", 0.8752, 0.0213, 0.948], ["Ca", 0.5383, 0.6325, 0.7406], ["Ca", 0.2695, 0.835, 0.8243], ["O", 0.6082, 0.9985, 0.765], ["N", 0.0855, 0.3487, 0.6877], ["O", 0.7116, 0.8721, 0.9611], ["O", 0.0946, 0.7188, 0.6584], ["N", 0.8358, 0.3015, 0.8068], ["N", 0.8276, 0.1668, 0.6101], ["Al", 0.8346, 0.3201, 0.9473], ["O", 0.5024, 0.0115, 0.9684], ["O", 0.9864, 0.0048, 0.6064], ["Ca", 0.8109, 0.2893, 0.7575], ["Ca", 0.8171, 0.8421, 0.638], ["Al", 0.3417, 0.1164, 0.6862], ["O", 0.4296, 0.9984, 0.9233], ["O", 0.7724, 0.3054, 0.6537], ["O", 0.8574, 0.6737, 0.8317]]}, "structure_after_r2scan": {"lattice_angstrom": [[9.567, 5.524, 0.0], [-9.567, 5.524, 0.0], [0.0, 0.0, 49.189]], "sites_fractional": [["Ga", 0.0004, 0.5009, 0.5729], ["Ga", 0.1634, 0.8301, 0.5696], ["Ga", 0.998, 0.9971, 0.5686], ["Ga", 0.1658, 0.3317, 0.5719], ["Ga", 0.3293, 0.6594, 0.5731], ["Ga", 0.3362, 0.17, 0.5714], ["Ga", 0.501, 0.5011, 0.5696], ["Ga", 0.6655, 0.8322, 0.5678], ["Ga", 0.4995, 0.9998, 0.5684], ["Ga", 0.6678, 0.3363, 0.5671], ["Ga", 0.8342, 0.6682, 0.5739], ["Ga", 0.8308, 0.1664, 0.5699], ["N", 0.1665, 0.6643, 0.558], ["N", 0.3314, 0.9995, 0.5579], ["N", 0.1668, 0.1664, 0.5579], ["N", 0.3297, 0.4952, 0.5575], ["N", 0.4964, 0.83, 0.5571], ["N", 0.4998, 0.3332, 0.5564], ["N", 0.6723, 0.6699, 0.5568], ["N", 0.8317, 0.001, 0.5567], ["N", 0.6664, 0.1673, 0.5564], ["N", 0.8368, 0.5049, 0.5574], ["N", 0.9973, 0.8308, 0.5574], ["N", 0.9998, 0.3335, 0.5583], ["Ga", 0.1668, 0.6656, 0.5183], ["Ga", 0.3326, 0.0002, 0.5178], ["Ga", 0.1674, 0.1677, 0.518], ["Ga", 0.3324, 0.4994, 0.5181], ["Ga", 0.4984, 0.8318, 0.5176], ["Ga", 0.4993, 0.3333, 0.5172], ["Ga", 0.6685, 0.6668, 0.5176], ["Ga", 0.8331, 0.0003, 0.5171], ["Ga", 0.667, 0.1668, 0.5169], ["Ga", 0.8353, 0.5024, 0.518], ["Ga", 0.9986, 0.8318, 0.5178], ["Ga", 0.0007, 0.3343, 0.5183], ["N", 0.0, 0.5, 0.5046], ["N", 0.1667, 0.8333, 0.5046], ["N", 0.0, 0.0, 0.5046], ["N", 0.1667, 0.3333, 0.5046], ["N", 0.3333, 0.6667, 0.5046], ["N", 0.3333, 0.1667, 0.5046], ["N", 0.5, 0.5, 0.5046], ["N", 0.6667, 0.8333, 0.5046], ["N", 0.5, 0.0, 0.5046], ["N", 0.6667, 0.3333, 0.5046], ["N", 0.8333, 0.6667, 0.5046], ["N", 0.8333, 0.1667, 0.5046], ["Ga", 0.0, 0.5, 0.4648], ["Ga", 0.1667, 0.8333, 0.4648], ["Ga", 0.0, 0.0, 0.4648], ["Ga", 0.1667, 0.3333, 0.4648], ["Ga", 0.3333, 0.6667, 0.4648], ["Ga", 0.3333, 0.1667, 0.4648], ["Ga", 0.5, 0.5, 0.4648], ["Ga", 0.6667, 0.8333, 0.4648], ["Ga", 0.5, 0.0, 0.4648], ["Ga", 0.6667, 0.3333, 0.4648], ["Ga", 0.8333, 0.6667, 0.4648], ["Ga", 0.8333, 0.1667, 0.4648], ["N", 0.1667, 0.6667, 0.4518], ["N", 0.3333, 1.0, 0.4518], ["N", 0.1667, 0.1667, 0.4518], ["N", 0.3333, 0.5, 0.4518], ["N", 0.5, 0.8333, 0.4518], ["N", 0.5, 0.3333, 0.4518], ["N", 0.6667, 0.6667, 0.4518], ["N", 0.8333, 1.0, 0.4518], ["N", 0.6667, 0.1667, 0.4518], ["N", 0.8333, 0.5, 0.4518], ["N", 0.0, 0.8333, 0.4518], ["N", 1.0, 0.3333, 0.4518], ["Ga", 0.1667, 0.6667, 0.412], ["Ga", 0.3333, 1.0, 0.412], ["Ga", 0.1667, 0.1667, 0.412], ["Ga", 0.3333, 0.5, 0.412], ["Ga", 0.5, 0.8333, 0.412], ["Ga", 0.5, 0.3333, 0.412], ["Ga", 0.6667, 0.6667, 0.412], ["Ga", 0.8333, 1.0, 0.412], ["Ga", 0.6667, 0.1667, 0.412], ["Ga", 0.8333, 0.5, 0.412], ["Ga", 0.0, 0.8333, 0.412], ["Ga", 1.0, 0.3333, 0.412], ["N", 0.0, 0.5, 0.399], ["N", 0.1667, 0.8333, 0.399], ["N", 0.0, 0.0, 0.399], ["N", 0.1667, 0.3333, 0.399], ["N", 0.3333, 0.6667, 0.399], ["N", 0.3333, 0.1667, 0.399], ["N", 0.5, 0.5, 0.399], ["N", 0.6667, 0.8333, 0.399], ["N", 0.5, 0.0, 0.399], ["N", 0.6667, 0.3333, 0.399], ["N", 0.8333, 0.6667, 0.399], ["N", 0.8333, 0.1667, 0.399], ["Ga", 0.0, 0.5, 0.3592], ["Ga", 0.1667, 0.8333, 0.3592], ["Ga", 0.0, 0.0, 0.3592], ["Ga", 0.1667, 0.3333, 0.3592], ["Ga", 0.3333, 0.6667, 0.3592], ["Ga", 0.3333, 0.1667, 0.3592], ["Ga", 0.5, 0.5, 0.3592], ["Ga", 0.6667, 0.8333, 0.3592], ["Ga", 0.5, 0.0, 0.3592], ["Ga", 0.6667, 0.3333, 0.3592], ["Ga", 0.8333, 0.6667, 0.3592], ["Ga", 0.8333, 0.1667, 0.3592], ["N", 0.1667, 0.6667, 0.3462], ["N", 0.3333, 1.0, 0.3462], ["N", 0.1667, 0.1667, 0.3462], ["N", 0.3333, 0.5, 0.3462], ["N", 0.5, 0.8333, 0.3462], ["N", 0.5, 0.3333, 0.3462], ["N", 0.6667, 0.6667, 0.3462], ["N", 0.8333, 1.0, 0.3462], ["N", 0.6667, 0.1667, 0.3462], ["N", 0.8333, 0.5, 0.3462], ["N", 0.0, 0.8333, 0.3462], ["N", 1.0, 0.3333, 0.3462], ["H", 0.3333, 1.0, 0.3255], ["H", 0.1667, 0.1667, 0.3255], ["H", 0.3333, 0.5, 0.3255], ["H", 0.5, 0.8333, 0.3255], ["H", 0.6667, 0.6667, 0.3255], ["H", 0.6667, 0.1667, 0.3255], ["H", 0.8333, 0.5, 0.3255], ["H", 0.0, 0.8333, 0.3255], ["H", 1.0, 0.3333, 0.3255], ["Ga", 0.9955, 0.5005, 0.9997], ["Ga", 0.1644, 0.8328, 0.9998], ["Ga", 0.0018, 0.0001, 0.998], ["Ga", 0.1631, 0.3291, 0.007], ["Ga", 0.3424, 0.6804, 0.9957], ["Ga", 0.3314, 0.1646, 0.9959], ["Ga", 0.5014, 0.5017, 0.0078], ["Ga", 0.6721, 0.8407, 0.9978], ["Ga", 0.5036, 0.0033, 0.0051], ["Ga", 0.6686, 0.3291, 0.9967], ["Ga", 0.8333, 0.6669, 0.0001], ["Ga", 0.8323, 0.162, 0.997], ["N", 0.1678, 0.6645, 0.0121], ["N", 0.332, 0.0031, 0.014], ["N", 0.1715, 0.1673, 0.0132], ["N", 0.3321, 0.5034, 0.0113], ["N", 0.5048, 0.8336, 0.0137], ["N", 0.5004, 0.3321, 0.0113], ["N", 0.6662, 0.671, 0.0132], ["N", 0.838, 0.0024, 0.0131], ["N", 0.6731, 0.1712, 0.0138], ["N", 0.829, 0.4965, 0.0131], ["N", 0.9986, 0.8332, 0.0134], ["N", 0.9986, 0.3337, 0.0128], ["Ga", 0.1668, 0.6667, 0.0518], ["Ga", 0.3319, 1.0, 0.0528], ["Ga", 0.1671, 0.1635, 0.053], ["Ga", 0.3324, 0.5025, 0.0536], ["Ga", 0.5011, 0.8326, 0.0527], ["Ga", 0.5002, 0.3294, 0.0524], ["Ga", 0.6699, 0.6708, 0.0532], ["Ga", 0.8342, 0.0008, 0.052], ["Ga", 0.669, 0.1684, 0.0527], ["Ga", 0.8322, 0.4991, 0.0522], ["Ga", 0.0002, 0.8338, 0.0524], ["Ga", 0.9966, 0.333, 0.0529], ["N", 0.0, 0.5, 0.0658], ["N", 0.1667, 0.8333, 0.0658], ["N", 0.0, 0.0, 0.0658], ["N", 0.1667, 0.3333, 0.0658], ["N", 0.3333, 0.6667, 0.0658], ["N", 0.3333, 0.1667, 0.0658], ["N", 0.5, 0.5, 0.0658], ["N", 0.6667, 0.8333, 0.0658], ["N", 0.5, 0.0, 0.0658], ["N", 0.6667, 0.3333, 0.0658], ["N", 0.8333, 0.6667, 0.0658], ["N", 0.8333, 0.1667, 0.0658], ["Ga", 0.0, 0.5, 0.1056], ["Ga", 0.1667, 0.8333, 0.1056], ["Ga", 0.0, 0.0, 0.1056], ["Ga", 0.1667, 0.3333, 0.1056], ["Ga", 0.3333, 0.6667, 0.1056], ["Ga", 0.3333, 0.1667, 0.1056], ["Ga", 0.5, 0.5, 0.1056], ["Ga", 0.6667, 0.8333, 0.1056], ["Ga", 0.5, 0.0, 0.1056], ["Ga", 0.6667, 0.3333, 0.1056], ["Ga", 0.8333, 0.6667, 0.1056], ["Ga", 0.8333, 0.1667, 0.1056], ["N", 0.1667, 0.6667, 0.1186], ["N", 0.3333, 1.0, 0.1186], ["N", 0.1667, 0.1667, 0.1186], ["N", 0.3333, 0.5, 0.1186], ["N", 0.5, 0.8333, 0.1186], ["N", 0.5, 0.3333, 0.1186], ["N", 0.6667, 0.6667, 0.1186], ["N", 0.8333, 1.0, 0.1186], ["N", 0.6667, 0.1667, 0.1186], ["N", 0.8333, 0.5, 0.1186], ["N", 0.0, 0.8333, 0.1186], ["N", 1.0, 0.3333, 0.1186], ["Ga", 0.1667, 0.6667, 0.1584], ["Ga", 0.3333, 1.0, 0.1584], ["Ga", 0.1667, 0.1667, 0.1584], ["Ga", 0.3333, 0.5, 0.1584], ["Ga", 0.5, 0.8333, 0.1584], ["Ga", 0.5, 0.3333, 0.1584], ["Ga", 0.6667, 0.6667, 0.1584], ["Ga", 0.8333, 1.0, 0.1584], ["Ga", 0.6667, 0.1667, 0.1584], ["Ga", 0.8333, 0.5, 0.1584], ["Ga", 0.0, 0.8333, 0.1584], ["Ga", 1.0, 0.3333, 0.1584], ["N", 0.0, 0.5, 0.1714], ["N", 0.1667, 0.8333, 0.1714], ["N", 0.0, 0.0, 0.1714], ["N", 0.1667, 0.3333, 0.1714], ["N", 0.3333, 0.6667, 0.1714], ["N", 0.3333, 0.1667, 0.1714], ["N", 0.5, 0.5, 0.1714], ["N", 0.6667, 0.8333, 0.1714], ["N", 0.5, 0.0, 0.1714], ["N", 0.6667, 0.3333, 0.1714], ["N", 0.8333, 0.6667, 0.1714], ["N", 0.8333, 0.1667, 0.1714], ["Ga", 0.0, 0.5, 0.2112], ["Ga", 0.1667, 0.8333, 0.2112], ["Ga", 0.0, 0.0, 0.2112], ["Ga", 0.1667, 0.3333, 0.2112], ["Ga", 0.3333, 0.6667, 0.2112], ["Ga", 0.3333, 0.1667, 0.2112], ["Ga", 0.5, 0.5, 0.2112], ["Ga", 0.6667, 0.8333, 0.2112], ["Ga", 0.5, 0.0, 0.2112], ["Ga", 0.6667, 0.3333, 0.2112], ["Ga", 0.8333, 0.6667, 0.2112], ["Ga", 0.8333, 0.1667, 0.2112], ["N", 0.1667, 0.6667, 0.2242], ["N", 0.3333, 1.0, 0.2242], ["N", 0.1667, 0.1667, 0.2242], ["N", 0.3333, 0.5, 0.2242], ["N", 0.5, 0.8333, 0.2242], ["N", 0.5, 0.3333, 0.2242], ["N", 0.6667, 0.6667, 0.2242], ["N", 0.8333, 1.0, 0.2242], ["N", 0.6667, 0.1667, 0.2242], ["N", 0.8333, 0.5, 0.2242], ["N", 0.0, 0.8333, 0.2242], ["N", 1.0, 0.3333, 0.2242], ["H", 0.3333, 1.0, 0.245], ["H", 0.1667, 0.1667, 0.245], ["H", 0.3333, 0.5, 0.245], ["H", 0.5, 0.8333, 0.245], ["H", 0.6667, 0.6667, 0.245], ["H", 0.6667, 0.1667, 0.245], ["H", 0.8333, 0.5, 0.245], ["H", 0.0, 0.8333, 0.245], ["H", 1.0, 0.3333, 0.245], ["Ca", 0.2578, 0.2584, 0.9178], ["Al", 0.5103, 0.7882, 0.6766], ["N", 0.2129, 0.9388, 0.71], ["Ca", 0.6976, 0.4012, 0.6843], ["O", 0.5736, 0.7901, 0.7093], ["O", 0.5189, 0.0079, 0.6064], ["Al", 0.5214, 0.3267, 0.733], ["Al", 0.8241, 0.6005, 0.7465], ["O", 0.3881, 0.3606, 0.7426], ["O", 0.8258, 0.9845, 0.9126], ["O", 0.2153, 0.1446, 0.8777], ["O", 0.5622, 0.5709, 0.8612], ["N", 0.336, 0.6452, 0.6112], ["Ca", 0.8863, 0.5253, 0.8002], ["Al", 0.4862, 0.1379, 0.9489], ["Ca", 0.1674, 0.5195, 0.9425], ["Al", 0.6559, 0.9929, 0.6203], ["Ca", 0.2754, 0.8451, 0.8909], ["N", 0.6347, 0.9591, 0.8229], ["O", 0.1006, 0.6241, 0.9051], ["O", 0.7406, 0.6189, 0.7776], ["Al", 0.34, 0.8604, 0.9531], ["Al", 0.1153, 0.904, 0.7725], ["O", 0.6712, 0.4985, 0.7257], ["N", 0.6542, 0.301, 0.9572], ["O", 0.9534, 0.0821, 0.6526], ["N", 0.9861, 0.0571, 0.7099], ["O", 0.8591, 0.3486, 0.9118], ["O", 0.807, 0.6445, 0.9643], ["Ca", 0.9277, 0.615, 0.872], ["O", 0.1378, 0.3036, 0.6112], ["N", 0.8413, 0.164, 0.9588], ["Ca", 0.1732, 0.0158, 0.6325], ["N", 0.1577, 0.3904, 0.9029], ["Al", 0.0871, 0.1692, 0.6791], ["O", 0.936, 0.9323, 0.8611], ["Al", 0.8252, 0.3327, 0.6206], ["O", 0.0475, 0.2771, 0.7509], ["O", 0.805, 0.1747, 0.7188], ["N", 0.3323, 0.1569, 0.9566], ["Al", 0.5031, 0.6632, 0.6197], ["O", 0.8968, 0.4985, 0.7542], ["Al", 0.0038, 0.6647, 0.6243], ["O", 0.1436, 0.8154, 0.6073], ["Ca", 0.3343, 0.8355, 0.6288], ["O", 0.5377, 0.6774, 0.6548], ["O", 0.6172, 0.9486, 0.6554], ["Ca", 0.5992, 0.5335, 0.8188], ["Al", 0.2273, 0.8385, 0.6797], ["O", 0.2428, 0.3489, 0.7881], ["Ca", 0.353, 0.2256, 0.7835], ["N", 0.3435, 0.993, 0.6595], ["O", 0.6836, 0.3491, 0.6053], ["N", 0.3614, 0.7083, 0.9574], ["Al", 0.5656, 0.9548, 0.8583], ["O", 0.9991, 0.8848, 0.8012], ["Ca", 0.9728, 0.6851, 0.9362], ["Al", 0.9841, 0.3797, 0.829], ["Al", 0.1591, 0.9881, 0.9477], ["Al", 0.7852, 0.134, 0.8316], ["O", 0.793, 0.9215, 0.7765], ["O", 0.489, 0.2846, 0.8189], ["Al", 0.6659, 0.4966, 0.6202], ["N", 0.723, 0.1214, 0.8677], ["N", 0.1115, 0.8379, 0.8559], ["Ca", 0.7325, 0.8023, 0.8837], ["Al", 0.8508, 0.8024, 0.7776], ["N", 0.9575, 0.7993, 0.748], ["Al", 0.0982, 0.9658, 0.8788], ["Al", 0.985, 0.222, 0.7182], ["Ca", 0.6023, 0.9317, 0.9291], ["Ca", 0.423, 0.1848, 0.8595], ["N", 0.9866, 0.4951, 0.6122], ["Al", 0.9811, 0.1475, 0.6192], ["O", 0.3474, 0.1793, 0.6085], ["Ca", 0.9658, 0.1543, 0.88], ["Ca", 0.7451, 0.9583, 0.7319], ["Al", 0.7685, 0.2946, 0.879], ["Ca", 0.8055, 0.1465, 0.6735], ["Ca", 0.4185, 0.9992, 0.7419], ["Ca", 0.1532, 0.4884, 0.6387], ["Al", 0.6214, 0.8856, 0.7894], ["O", 0.5859, 0.4099, 0.6505], ["N", 0.1714, 0.8394, 0.9618], ["O", 0.1053, 0.5503, 0.8146], ["N", 0.8375, 0.6604, 0.6148], ["Ca", 0.0177, 0.1462, 0.79], ["N", 0.9398, 0.4177, 0.8621], ["Ca", 0.6282, 0.4928, 0.9435], ["O", 0.9665, 0.4752, 0.9621], ["N", 0.0233, 0.02, 0.9603], ["Ca", 0.2842, 0.5708, 0.7896], ["O", 0.9771, 0.209, 0.8323], ["Al", 0.966, 0.8299, 0.8363], ["O", 0.3237, 0.7368, 0.6803], ["Ca", 0.1692, 0.5485, 0.7087], ["Ca", 0.5164, 0.1781, 0.6355], ["O", 0.1529, 0.0662, 0.759], ["O", 0.5115, 0.8135, 0.8829], ["O", 0.4151, 0.9721, 0.8523], ["Ca", 0.5644, 0.1344, 0.8032], ["O", 0.286, 0.538, 0.7439], ["O", 0.1133, 0.921, 0.9127], ["O", 0.6535, 0.8389, 0.6074], ["O", 0.5161, 0.7016, 0.7851], ["Ca", 0.3634, 0.3568, 0.6369], ["O", 0.7659, 0.617, 0.9021], ["Ca", 0.3841, 0.5621, 0.8863], ["Al", 0.2334, 0.3631, 0.7522], ["O", 0.4726, 0.4372, 0.9089], ["Al", 0.6123, 0.4878, 0.8856], ["O", 0.64, 0.3484, 0.877], ["N", 0.5285, 0.524, 0.6066], ["O", 0.2703, 0.9139, 0.7828], ["O", 0.491, 0.2199, 0.7044], ["O", 0.5389, 0.228, 0.7596], ["N", 0.2466, 0.1848, 0.6682], ["Al", 0.0723, 0.968, 0.7254], ["Al", 0.0352, 0.4477, 0.8939], ["Al", 0.8666, 0.0146, 0.9479], ["Ca", 0.5186, 0.616, 0.7405], ["Ca", 0.2472, 0.8143, 0.8248], ["O", 0.5947, 0.9925, 0.7651], ["N", 0.0728, 0.3321, 0.6879], ["O", 0.7043, 0.8672, 0.9614], ["O", 0.0814, 0.7097, 0.6583], ["N", 0.8142, 0.2836, 0.8074], ["N", 0.8215, 0.1601, 0.6103], ["Al", 0.8252, 0.3123, 0.9474], ["O", 0.494, 0.0033, 0.9682], ["O", 0.9812, 0.9984, 0.6062], ["Ca", 0.7837, 0.2651, 0.758], ["Ca", 0.8091, 0.8331, 0.6379], ["Al", 0.327, 0.1015, 0.6866], ["O", 0.419, 0.9891, 0.9232], ["O", 0.7643, 0.2971, 0.654], ["O", 0.8348, 0.6539, 0.8325]]}, "definitions": "The barrier for holes is the channel's valence edge less the insulator's, and that for electrons is the insulator's conduction edge less the channel's. By our own rule, the glass's valence edge passes over one filled level for every 20 anions, which in oxides usually puts it 0.2 to 0.7 eV under the highest, and with nitrogen can put it further. Its conduction edge passes over up to as many empty levels that are spread over fewer than ten atoms.", "run_times": ["r²SCAN and HSE06 on the channel's crystal (4 atoms): 11 s on 16 vCPUs (Intel Xeon).", "melt, quench and vibrations of the glass with PET-MAD, 6 runs (121 atoms): 930 to 2,177 s each on 4 vCPUs (AMD EPYC, Intel Xeon).", "r²SCAN relaxation of the glass in the DFT code, 6 runs (121 atoms): 100 to 358 s each on 16 vCPUs (AMD EPYC, Intel Xeon).", "levels of the glass in the DFT code, once with HSE06 and twice with dielectric-dependent PBE0, 6 runs (121 atoms): 218 to 533 s each on 16 vCPUs (AMD EPYC, Intel Xeon).", "melt and quench of the insulator on the channel with PET-MAD, 10 runs (305 atoms): 1,135 to 1,772 s each on 16 vCPUs (AMD EPYC, Intel Xeon).", "r²SCAN relaxation of the stack in the DFT code, 10 runs (395 atoms): 508 to 1,589 s each on 16 vCPUs (AMD EPYC, Intel Xeon)."]}